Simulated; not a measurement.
{"series": "Capture at the levels of Hg_Si in SiGe, ordered as zinc blende (the real alloy is random)", "what_changes": "the charge", "about": "These values are gathered from the members' own records, and the series may have further members that aren't given here. A pair of members is compared in the methods that have both. The methods disagree on it if two put it in opposite orders, each by more than any stated margin, and it's otherwise too close to tell if one is within that margin. Signs are counted likewise. A percentage is null where the mean size is within the margin. Agreement between methods doesn't show that they're right.", "quantities": [{"quantity": "the level above the valence band, in eV", "methods_and_checks": ["DFT, in supercells of 120 to 224 sites, with the screened hybrid HSE06, r²SCAN with 1/ε∞ of exact exchange (DD-r²SCAN), the middle-range hybrid HISS and plain r²SCAN. Each has its own band edges and its own curves, along the line between the two charges' minima. A small v is a vacancy. HSE06's levels passed their lab check, missing 55 measured ones, mostly in Si, Ge and GaN, by 0.13 eV on average (10% of the gap), while HISS's and r²SCAN's failed it. HSE06's differences within a host missed by 0.14 eV, nearly their own mean size, its only three in oxides were about 0.4 eV too shallow, and no gate oxide or silicon nitride was checked."], "members": [{"member": "(+1/0)", "note": "Its own record has further notes. It's outside the gap in r²SCAN.", "HSE06": 0.07, "DD-r²SCAN": 0.06, "r²SCAN": -0.13}, {"member": "(0/-1)", "note": "Its own record has further notes.", "DD-r²SCAN": 0.34, "HISS": 0.45, "r²SCAN": 0.26}, {"member": "(-1/-2)", "note": "Its own record has further notes.", "HSE06": 0.62, "DD-r²SCAN": 0.62, "HISS": 0.77}]}, {"quantity": "the mean of the two charges' relaxation energies, in eV", "methods_and_checks": ["DFT, in supercells of 120 to 224 sites, with the screened hybrid HSE06, r²SCAN with 1/ε∞ of exact exchange (DD-r²SCAN), the middle-range hybrid HISS and plain r²SCAN. Each has its own band edges and its own curves, along the line between the two charges' minima. A small v is a vacancy. These missed their lab check: 20 in HSE06, mostly in GaN, were too large by 0.17 eV on average (53% of their mean), as an offset and not a factor, though changes within a host were good to 28%."], "members": [{"member": "(+1/0)", "note": "Its own record has further notes.", "HSE06": 0.08, "DD-r²SCAN": 0.07, "HISS": 0.14, "r²SCAN": 0.04}, {"member": "(0/-1)", "note": "Its own record has further notes.", "HSE06": 0.1, "DD-r²SCAN": 0.09, "HISS": 0.14, "r²SCAN": 0.04}, {"member": "(-1/-2)", "note": "Its own record has further notes.", "HSE06": 0.12, "DD-r²SCAN": 0.11, "r²SCAN": 0.05}]}, {"quantity": "the classical barrier to capturing an electron, in eV, where the level is in the gap and the curves give one under 2.5", "methods_and_checks": ["DFT, in supercells of 120 to 224 sites, with the screened hybrid HSE06, r²SCAN with 1/ε∞ of exact exchange (DD-r²SCAN), the middle-range hybrid HISS and plain r²SCAN. Each has its own band edges and its own curves, along the line between the two charges' minima. A small v is a vacancy. These missed their lab check: half of 16 in HSE06 were 0.12 to 2.3 eV where the measured activation energy is under 0.09, so a high one doesn't show that the real capture is slow."], "members": [{"member": "(+1/0)", "note": "Its own record has further notes. HSE06's is over 2.5. HISS's rests on an extended curve."}, {"member": "(0/-1)", "note": "Its own record has further notes. HSE06's is 0.9 to 1.5, by where the extension begins. DD-r²SCAN's and r²SCAN's rest on an extended curve. In HSE06 the range of the electron's barrier includes an extension from a point at which two orbitals seem to mix, which tends to be too high."}, {"member": "(-1/-2)", "note": "Its own record has further notes."}]}, {"quantity": "the classical barrier to capturing a hole, in eV, where the level is in the gap and the curves give one under 2.5", "methods_and_checks": ["DFT, in supercells of 120 to 224 sites, with the screened hybrid HSE06, r²SCAN with 1/ε∞ of exact exchange (DD-r²SCAN), the middle-range hybrid HISS and plain r²SCAN. Each has its own band edges and its own curves, along the line between the two charges' minima. A small v is a vacancy. These missed their lab check: half of 16 in HSE06 were 0.12 to 2.3 eV where the measured activation energy is under 0.09, so a high one doesn't show that the real capture is slow."], "members": [{"member": "(+1/0)", "note": "Its own record has further notes. HISS's rests on an extended curve.", "HSE06": 0.0, "DD-r²SCAN": 0.0, "HISS": 0.0}, {"member": "(0/-1)", "note": "Its own record has further notes. HSE06's is not found, as the level stops moving. DD-r²SCAN's, HISS's and r²SCAN's rest on an extended curve."}, {"member": "(-1/-2)", "note": "Its own record has further notes. HSE06's is 0.6 to 1.9, by where the extension begins. HISS's rests on an extended curve. In HSE06 the range of the hole's barrier includes an extension from a point at which two orbitals seem to mix, which tends to be too high."}]}]}